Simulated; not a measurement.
{"material": "amorphous Ge₁₉Te₇₄S₇", "nominal_atomic_percent": {"Ge": 19.0, "S": 7.0, "Te": 74.0}, "how_its_cells_were_made": "A learned potential (a NEP) cooled 6 melts of about 100 atoms (starting temperature 1200 K) at 0.7 K/ps, under 0.3 GPa, and another, PET-MAD, annealed them. VASP, in r²SCAN+rVV10 without spin, then relaxed each glass's atoms and volume at 0 K. The melts were cooled under a load, which was chosen to bring six trial glasses near their measured densities. So fast a quench leaves more disorder than a real glass has, and the composition may really crystallise or unmix.", "cells": 6, "density": {"method": "The volume that VASP's r²SCAN+rVV10 gave after the learned potential's quench.", "known_error": "It was about 4% under the measured density in 32 chalcogenide glasses and films.", "g_per_cm3": 5.24}, "thermal_conductivity": {"method": "Calculated by the harmonic theory of Allen and Feldman, in r²SCAN+rVV10 without spin, by our plane-wave PAW DFT code. That relaxed each cell's atoms again at its volume, to 0.003 eV/Å, and found its force constants by perturbation theory, at 300 eV and Γ. They were interpolated to 4×4×4 wavevectors, with the long-ranged forces of the Born charges. Those forces are left out in cells 1, 2, 3, 4 and 5, and the levels there are smeared by 0.05 eV. A mode's diffusivity sums its couplings to the others by the heat flux, and we gave that sum's delta function a Gaussian's standard deviation of 0.28 meV, which is four spacings of the lower half of the modes. The modes have Bose–Einstein statistics, and the structure is frozen at every temperature. Anharmonicity, the long free paths of sound waves, any electrons' heat and a film's interfaces are left out.", "known_error": "It usually reads low, and it failed its check on changes. For about 35 chalcogenide glasses and films at room temperature, it gave a median of about 0.75 of the measured value, and 0.6 to 1.15 for eight in ten. Most bulk selenides read about 0.7, as did Ge₂Sb₂Te₅, the best-measured film, while one laboratory's films and two Te-rich glasses mostly read high. It followed the changes among bulk Ge–Ga–Se glasses, but among like tellurides it did worse than assuming none. Other temperatures are unchecked, and many such glasses soften or crystallise below 600 K.", "numerical_tests": "In tests on about ten chalcogenide cells, another k-point moved the value at 300 K by up to 4%, and the recommended 500 eV by about 1% at most. Leaving out the Born charges' forces lowered it by 2 to 6%. VASP's force constants, with our own sum, gave 7% more in one cell. Twice the atoms moved GeSe₂'s by −1 ± 3%.", "cautions": ["Some of these results are doubtful; see the notes after them."], "at_300_k_w_per_m_k": 0.122, "its_standard_error_over_the_cells": 0.002, "by_cell_at_300_k_w_per_m_k": {"1": 0.123, "2": 0.126, "3": 0.112, "4": 0.123, "5": 0.124, "6": 0.127}, "thermal_diffusivity_at_300_k_mm2_per_s": 0.107, "by_temperature_w_per_m_k": {"100 K": 0.116, "150 K": 0.12, "200 K": 0.121, "250 K": 0.122, "300 K": 0.122, "400 K": 0.123, "500 K": 0.123, "600 K": 0.123}, "notes_on_the_results": {"cautions": ["In cells 1, 4, 5 and 6, some interpolated modes away from Γ are imaginary, and are left out.", "In cell 5, halving or doubling the Gaussian changes the value at 300 K by 12%.", "In cell 5, halving or doubling the Gaussian changes the value at 100 K by 13%.", "Cell 1: Its response to a field was very uneven, or off by over 10% by the program's estimate, so it was run again without the field.", "Cell 3: It had an imaginary mode of 6.0 cm⁻¹ at Γ, and was pushed along that and relaxed again.", "Cell 5: Its response to a field was very uneven, or off by over 10% by the program's estimate, so it was run again without the field."]}}, "minimum_thermal_conductivity": {"method": "Cahill and Pohl's formula, for comparison, with the speeds of sound from Voigt's averages of VASP's r²SCAN+rVV10 elastic constants. For those a learned potential proposed how the ions follow a strain.", "known_error": "It reads high. For about 35 chalcogenides, the value at 300 K was a median 1.3 times the measured one, and 1.1 to 2.1 for eight in ten. Such cells' Young's moduli average about 14% under the measured ones, so the speeds are probably a little low.", "longitudinal_and_transverse_speeds_km_per_s": [2.14, 1.14], "at_300_k_w_per_m_k": 0.23, "at_high_temperature_w_per_m_k": 0.23}, "thermodynamics": {"method": "Our harmonic sums over the same r²SCAN+rVV10 modes of our DFT code, at constant volume.", "known_error": "They weren't checked against measurements. They leave out anharmonicity, expansion, the glass transition and the configurational entropy.", "heat_capacity_j_per_g_k": {"100 K": 0.177, "150 K": 0.199, "200 K": 0.209, "250 K": 0.215, "300 K": 0.218, "400 K": 0.221, "500 K": 0.223, "600 K": 0.224}, "vibrational_entropy_at_300_k_j_per_k_and_mole_of_atoms": 47.7, "zero_point_energy_mev_per_atom": 20.8}, "vibrations": {"method": "Our sums over the same harmonic r²SCAN+rVV10 modes and Allen–Feldman diffusivities of our DFT code, with the cells pooled. A participation ratio is 1 where all atoms share a mode's energy equally.", "known_error": "They weren't checked against measurements. In four cells of various glasses, VASP's wavenumbers agreed within about 5 cm⁻¹ (root mean square). So small a cell describes the lowest band poorly, and overstates a localised mode's participation ratio.", "columns": ["per cent of the modes", "their mean diffusivity in mm²/s", "per cent of the conductivity at 300 K", "their mean participation ratio at Γ", "per cent of the infrared intensity at Γ, by the Born charges of cell 6"], "by_wavenumber_per_cm": {"0 to 50": [24.4, 0.252, 59.3, 0.42, 7.6], "50 to 100": [31.7, 0.112, 34.0, 0.38, 18.3], "100 to 150": [15.2, 0.027, 3.9, 0.14, 20.5], "150 to 200": [14.2, 0.015, 2.0, 0.1, 10.6], "200 to 250": [9.3, 0.009, 0.7, 0.06, 14.9], "250 to 300": [0.9, 0.0, 0.0, 0.03, 0.7], "300 to 350": [1.9, 0.002, 0.0, 0.03, 10.0], "350 to 400": [2.3, 0.002, 0.0, 0.03, 17.4], "400 to 450": [0.1, 0.0, 0.0, 0.02, 0.0]}}, "run_times": ["r²SCAN+rVV10 relaxation, perturbation theory with a field and Allen–Feldman sums in our DFT code, 3 runs (100 atoms): 3,149 to 3,482 s each on 16 vCPUs (AMD EPYC).", "r²SCAN+rVV10 relaxation, perturbation theory and Allen–Feldman sums in our DFT code, 5 runs (100 atoms): 2,895 to 6,572 s each on 16 vCPUs (AMD EPYC)."]}